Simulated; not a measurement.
{"formula": "NdCu4Al8", "space_group": "I4/mmm", "property": "plasma frequency and Fermi velocity", "method": {"name": "r²SCAN", "program": "Our DFT code and BoltzTraP2 26.3.1", "known_error": "In our tests on 28 metals, its plasma frequencies missed the measured ones by 13% in the median and were mostly too high, most of all in the magnets Fe and FeSn, at 1.7 and 2.6 times the measured."}, "notes": ["BoltzTraP2 interpolated the bands from 1765 irreducible k-points. The sums over the Fermi surface are at 300 K, without spin–orbit coupling. The plasma frequency is Drude's, unscreened. All electrons are taken to have one mean free path λ, which isn't calculated. Correlations that make electrons heavier are left out.", "The remaining notes are on the crystal's structure and ground state.", "Nd is calculated as trivalent, with its 4f electrons held in the core, so their moment and levels are left out. Its PAW file is pslibrary's, regenerated with an added f projector that was set by agreement with VASP."], "structure": {"cell": {"a": 8.794, "c": 5.126}, "sites": [["Nd", "2a", 0, 0, 0], ["Cu", "8f", 0.25, 0.25, 0.25], ["Al", "8i", 0.3493, 0, 0], ["Al", "8j", 0.2785, 0.5, 0]], "relaxed_in": "r²SCAN", "starting_structure": "a calculated one from the Materials Project"}, "values": {"plasma_frequency_eV": 4.42, "rms_fermi_velocity_1e5_m_per_s": 6.89, "resistivity_times_mean_free_path_1e-16_ohm_m2": 18.2, "lowest_plasma_frequency_eV": 4.35, "highest_plasma_frequency_eV": 4.57, "resistivity_times_mean_free_path_along_best_axis_1e-16_ohm_m2": 16.8, "resistivity_times_mean_free_path_along_worst_axis_1e-16_ohm_m2": 19.0}, "ground_state": {"method": "r²SCAN", "program": "our DFT code", "energy_above_hull_meV_per_atom": 0, "magnetic_order_without_4f_moments": "none"}, "notes_on_the_results": {"notes": ["The plasma frequency is 4.35 eV in the ab plane and 4.57 along c, with a root mean square of 4.42. On their own k-mesh, these sums have 0.24 states per eV and atom at the Fermi level.", "The resistivity times λ is 19.0 × 10⁻¹⁶ Ω m² in the ab plane and 16.8 along c, with a harmonic mean of 18.2."]}, "run_times": {"this_property": ["Our DFT code, r²SCAN single point with band energies (13 atoms, 256 k-points, bands at 46 k-points): 21 s on 4 vCPUs (AMD EPYC).", "Our DFT code, r²SCAN single point with band energies, 9 runs (13 atoms, 256 k-points): from 9 s (bands at 120 k-points) to 22 s (bands at 882 k-points) on 16 vCPUs (AMD EPYC), summing to 2.4 min.", "BoltzTraP2, band interpolation and Boltzmann transport, 5 runs (13 atoms): from 5 s (6 bands, 46 irreducible k-points) to 26 s (7 bands, 1,765 irreducible k-points) on 4 vCPUs (AMD EPYC), summing to 65 s.", "Together these used 44 vCPU-minutes."]}}